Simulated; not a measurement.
{"reaction": "[Hf(OH)₂(H₂O)₆]²⁺ + C₃H₄O₄ ⇌ [Hf(C₃H₂O₄)(H₂O)₆]²⁺ + 2 H₂O", "what": "Exchange of hydroxide, oxide or water for C₃H₄O₄, to give Hf(IV) with 1 × malonate, at a net charge of +2", "ligand": {"name": "malonate", "as_a_neutral_molecule": "C₃H₄O₄", "SMILES_without_its_movable_protons,_and_with_its_donors_numbered": "[O-:1]C(=[O:2])CC([O-:3])=[O:4]"}, "about": "An equilibrium in water at 25 °C and infinite dilution, of the sort that decides what wet etches, cleans and polishes dissolve and keep in solution. A complex here has one central atom, and is given in its lowest form found, with whatever number of bound waters that has. Ions and ligands are crossed to fill series, so many of these species would really precipitate, polymerise or react further, or form too slowly to be seen, and none of that is considered.", "series": ["Exchange of hydroxide, oxide or water for C₃H₄O₄, to give M(IV) with 1 × malonate, at a net charge of +2", "Exchange of hydroxide, oxide or water for L, with a charge of 0, to give Hf(IV) with 1 × L, at a net charge of +2", "Exchange of hydroxide, oxide or water for C₃H₄O₄, to give Hf(IV) with n × malonate, at a net charge of +2", "Exchange of hydroxide, oxide or water for C₃H₄O₄, to give Hf(IV) with 1 × malonate, at a net charge of q"], "method": {"solvent": "There are two models of the water, both inside a continuum. The fuller one gives each solute 12 explicit outer waters, beyond any that are bound to its centre. The other has no outer waters. The continuum has no hydrogen bonds, and hydrates small or highly charged ions too weakly, so without outer waters a reaction that neutralises charge is often too favourable by many powers of ten.", "structures": "The learned potential OrbMol-v2, with a cheap continuum and corrections from DFT, searched the number of bound waters, the donors, the protons' places, the shape and the conformation. The lowest forms were then relaxed in B3LYP-D4 by PySCF, in C-PCM water with SMD's radii, with def2-SVP on H to F, def2-TZVP on heavier atoms (less the main groups' f functions), and diffuse functions on N, chalcogens and halogens. They were ranked by their free energy in ωB97M-V, the main method, less 8 kJ/mol for each bound water, which is our estimate of its gain from outer waters. The lowest was given outer waters, as were any close second and any likely form with one or two more bound waters, which may last only among outer ones. The lowest of those was then taken, by that method and the potential's vibrations, or by DFT's own where those were in doubt. It's used in every method. The model with no outer waters uses the form from which that cluster was begun, which needn't be its own lowest. Except under its clusters, a species is described below as it is with no outer waters.", "outer_waters": "The learned potential searched about 250 arrangements of the outer waters on that form, and B3LYP-D4 relaxed the whole of the likeliest cluster in which the solute keeps its protons and ligands. Its vibrations are from one-sided differences of DFT's forces, less the potential's estimate of their anharmonic error. A solute X has the chemical potential of X(H₂O)₁₂, less that of (H₂O)₁₂ at a twelfth of the liquid's concentration. One minimum so stands for the liquid's many arrangements. Bound waters may come off as it relaxes, which leaves more than 12 outer ones, and those further ones are subtracted at water's own chemical potential. The solute's conformation isn't searched again among the waters, so it may keep an inner hydrogen bond that they would really open. A free ligand, or an ion with only water's ligands, usually has the mean of two or three independent searches. Any CCSD(T) value with outer waters is ωB97M-V's, plus what CCSD(T) changes in the reaction without them, in which each proton is for this counted as H₃O⁺ less H₂O. There is none if a species has another form among the waters.", "free_energies": "All methods share the terms for nuclear motion: a rigid rotor with B3LYP-D4's unscaled harmonic vibrations, from differences of its forces, with Grimme's free-rotor entropy for modes under about 100 cm⁻¹. Small imaginary wavenumbers, which waters' nearly free turns often give, count as real. The terms include the spin's multiplicity and the symmetry number, which for a complex and its clusters is that of its donors on the nearest ideal polyhedron, halved if it's chiral and its ligand isn't. A linear complex has the whole molecule's, if that is larger. Other forms, conformers and orbital degeneracy aren't counted. Solutes are at 1 mol/L, and water is the pure liquid.", "stand_ins": "So it searched again, with a closed-shell element standing in for the centre, for the outer waters of [Hf(OH)₂(H₂O)₆]²⁺, and for the outer waters of [Hf(C₃H₂O₄)(H₂O)₆]²⁺. DFT relaxed both results with the real element, and the second was taken if it was clearly lower or a new form.", "open_forms": "Where one of the free ligand's lowest forms was closed by a hydrogen bond from an acidic OH, its open conformers were searched too, and the lowest was also given outer waters, unless it lay far higher.", "energies": "Final energies are single points by PySCF, in the def2-TZVPD basis with density fitting, in SMD's continuum of water at 25 °C, with SMD18's radii for Br and I and at least 2 Å for each metal. Elements past Kr have def2's scalar-relativistic core potentials, and there is no other relativity, no spin–orbit coupling and no counterpoise correction. The second continuum is C-PCM, with 1.2 times the van der Waals radii (1.32 Å for H, and at least 2.4 Å for metals) and no surface tensions. The values in a vacuum are on the same structures. There most ions with two or more negative charges don't bind their last electrons, which only the basis holds in.", "water": "With outer waters, a water molecule's chemical potential is the step from (H₂O)₁₂ to (H₂O)₁₃, by the means of about 16 searches of each. Without them, it's that of one molecule in the continuum, at 55.34 mol/L.", "properties": "Charges, spins and Wiberg's bond orders are of ωB97M-V's orbitals in SMD, in intrinsic atomic orbitals that are built on the free atoms' Hartree–Fock orbitals. The frontier levels are that calculation's too, where the lowest empty one is often a diffuse state, and the dipole is about the centre of mass.", "tests": "Of 464 species that were searched again with twice the starts, 13 came out over 14 kJ/mol lower with outer waters, which is 2.5 powers of ten in a constant, and 13 as much higher. The largest fall was 25 kJ/mol. Of 925 searches of outer waters on ions that had several, 1 ended over 25 kJ/mol above their middle one, or the lower of two. Such a stray is left out, but wouldn't be noticed in a complex with a ligand, which nearly always has only one. In 189 reactions with no outer waters, ωB97M-V/def2-QZVPPD was 2.9 kJ/mol from the main method on average (4.2% of their free energies' mean size). In 189 reactions with no outer waters, ωB97M-V by Psi4 was 0.9 kJ/mol from the main method on average (1.3% of their free energies' mean size).", "runs": "The runs below include those on rival forms, whose warnings needn't apply to the forms that are used."}, "results": [{"model": "with 12 outer waters", "equation": "[Hf(OH)₂(H₂O)₆]²⁺ + C₃H₄O₄ ⇌ [Hf(C₃H₂O₄)(H₂O)₆]²⁺ + 2 H₂O", "known_error": "We found too few measured constants of this sort to check it. As a rough guide, this is the check of our binding constants. Against 553 binding constants that were measured, or follow from measured constants, ωB97M-V's values with 12 outer waters were 2.5 powers of ten off on average (50% of their mean size), with a mean error of +1.8.", "scatter": "Independent searches of one solute's outer waters scatter by about 6 kJ/mol, which here is a standard deviation of about 1.4 in the value.", "log₁₀ K of exchange": {"ωB97M-V": 10.8, "PBE0-D3(BJ)": 11.2, "r²SCAN-D4": 10.1}, "agreement": "The 3 methods agree in sign, and span 1.1, or 10% of ωB97M-V's value. They share the structures and the model of the water, whose errors aren't in that spread."}, {"model": "with no outer waters", "equation": "[Hf(OH)₂(H₂O)₆]²⁺ + C₃H₄O₄ ⇌ [Hf(C₃H₂O₄)(H₂O)₆]²⁺ + 2 H₂O", "known_error": "We found too few measured constants of this sort to check it. As a rough guide, this is the check of our binding constants. Against 553 binding constants that were measured, or follow from measured constants, ωB97M-V's values with no outer waters were 9.3 powers of ten off on average (185% of their mean size), with a mean error of +9.3.", "log₁₀ K of exchange": {"ωB97M-V": 6.7, "PBE0-D3(BJ)": 7.2, "r²SCAN-D4": 6.1, "LC-ωPBE-D3(BJ)": 7.9}, "agreement": "The 4 methods agree in sign, and span 1.8, or 27% of ωB97M-V's value. They share the structures and the model of the water, whose errors aren't in that spread.", "in_another_continuum": {"ωB97M-V in C-PCM": 2.3}}], "free_energy's_parts_kJ_per_mol": {"ωB97M-V energy in a vacuum": 137.5, "ωB97M-V SMD solvation": -165.4, "B3LYP-D4 nuclear motion, with spin and symmetry": -10.3, "total with no outer waters": -38.2, "ωB97M-V change to the model with outer waters": -23.5, "total with 12 outer waters": -61.7}, "species": [{"species": "[Hf(OH)₂(H₂O)₆]²⁺", "spin": "singlet", "coordination_number": 8, "shape": "dodecahedral", "bonds_to_the_centre": [{"donor": "OH", "B3LYP-D4_lengths_Å": [2.014, 2.015], "ωB97M-V_bond_orders": [0.83, 0.83]}, {"donor": "H₂O", "B3LYP-D4_lengths_Å": [2.299, 2.301, 2.313, 2.314, 2.368, 2.37], "ωB97M-V_bond_orders": [0.34, 0.34, 0.34, 0.34, 0.3, 0.3]}], "ωB97M-V_charges_e": {"Hf": 1.75, "H₂O, on average": 0.2, "OH, on average": -0.47}, "most_positive_proton": {"on": "O", "ωB97M-V_charge_e": 0.444, "B3LYP-D4_bond_length_Å": 0.971}, "ωB97M-V_levels_eV": {"highest filled": -10.858, "lowest empty": 0.367}, "ωB97M-V_dipole_D": 13.22, "ωB97M-V_SMD_solvation_energy_kJ_per_mol": -984.5, "B3LYP-D4_zero_point_energy_kJ_per_mol": 460.3, "symmetry_number": 1.0, "searched": {"relaxations by the learned potential": 264, "constitutions ranked by DFT": 10, "forms that DFT began to relax": 6}, "other_forms": [{"form": "[Hf(OH)₂(H₂O)₅]²⁺", "spin": "singlet", "shape": "pentagonal bipyramidal", "donors": {"H₂O": 5, "OH": 2}, "free_energy_above_it_with_no_outer_waters_kJ_per_mol": {"ωB97M-V": -10.1, "PBE0-D3(BJ)": -17.0, "r²SCAN-D4": -9.5, "LC-ωPBE-D3(BJ)": -16.7}}, {"form": "[Hf(OH)₂(H₂O)₄]²⁺", "spin": "singlet", "shape": "octahedral", "donors": {"OH": 2, "H₂O": 4}, "free_energy_above_it_with_no_outer_waters_kJ_per_mol": {"ωB97M-V": -8.2, "PBE0-D3(BJ)": -18.9, "r²SCAN-D4": -3.6, "LC-ωPBE-D3(BJ)": -21.2}}], "forms_compared_with_outer_waters": {"about": "Each is from its own search, and as DFT left it. Their free energies are by ωB97M-V and the learned potential's vibrations, and are unsure by about 10 kJ/mol. ", "forms": [{"form": "[Hf(OH)₂(H₂O)₆]²⁺", "spin": "singlet", "shape": "dodecahedral", "donors": {"H₂O": 6, "OH": 2}, "free_energy_kJ_per_mol": 0}, {"form": "[Hf(OH)₂(H₂O)₅]²⁺", "spin": "singlet", "shape": "capped trigonal prismatic", "donors": {"H₂O": 5, "OH": 2}, "free_energy_kJ_per_mol": 2}]}, "its_clusters_with_outer_waters": [{"hydrogen_bonds_given_to_the_outer_waters": 8, "hydrogen_bonds_taken_from_them": 2, "ωB97M-V_charge_on_them_e": 0.48, "B3LYP-D4_bonds_to_the_centre_Å": {"OH": [2.056, 2.064], "H₂O": [2.227, 2.276, 2.305, 2.316, 2.347, 2.364]}, "ωB97M-V_chemical_potential_less_that_with_no_outer_waters_kJ_per_mol": -42.9}, {"hydrogen_bonds_given_to_the_outer_waters": 10, "hydrogen_bonds_taken_from_them": 3, "ωB97M-V_charge_on_them_e": 0.54, "B3LYP-D4_bonds_to_the_centre_Å": {"OH": [2.065, 2.069], "H₂O": [2.242, 2.246, 2.3, 2.319, 2.34, 2.371]}, "ωB97M-V_chemical_potential_less_that_with_no_outer_waters_kJ_per_mol": -46.0}]}, {"species": "C₃H₄O₄", "spin": "singlet", "the_ligands'_movable_protons_are_on": {"carboxyl O": 2}, "most_positive_proton": {"on": "O", "ωB97M-V_charge_e": 0.434, "B3LYP-D4_bond_length_Å": 0.977}, "ωB97M-V_most_negative_donor's_charge_e": -0.59, "ωB97M-V_levels_eV": {"highest filled": -10.992, "lowest empty": 0.852}, "ωB97M-V_dipole_D": 4.01, "ωB97M-V_SMD_solvation_energy_kJ_per_mol": -56.5, "B3LYP-D4_zero_point_energy_kJ_per_mol": 200.4, "symmetry_number": 1, "searched": {"relaxations by the learned potential": 352, "constitutions ranked by DFT": 2, "forms that DFT began to relax": 8}, "other_forms": [{"form": "C₃H₄O₄", "spin": "singlet", "the_ligands'_movable_protons_are_on": {"carboxyl O": 2}, "conformation": "closed by a hydrogen bond from an acidic OH to another of its oxygens", "free_energy_above_it_with_no_outer_waters_kJ_per_mol": {"ωB97M-V": -3.6, "PBE0-D3(BJ)": -7.9, "r²SCAN-D4": -8.0, "LC-ωPBE-D3(BJ)": -5.3}}], "forms_compared_with_outer_waters": {"about": "Each is from its own search, and as DFT left it. Their free energies are by ωB97M-V and the learned potential's vibrations, and are unsure by about 10 kJ/mol. ", "forms": [{"form": "C₃H₄O₄", "spin": "singlet", "the_ligands'_movable_protons_are_on": {"carboxyl O": 2}, "free_energy_kJ_per_mol": 0}, {"form": "C₃H₄O₄", "spin": "singlet", "the_ligands'_movable_protons_are_on": {"carboxyl O": 2}, "conformation": "closed by a hydrogen bond from an acidic OH to another of its oxygens", "free_energy_kJ_per_mol": 7}]}, "its_clusters_with_outer_waters": [{"hydrogen_bonds_given_to_the_outer_waters": 2, "hydrogen_bonds_taken_from_them": 4, "ωB97M-V_charge_on_them_e": 0.11, "ωB97M-V_chemical_potential_less_that_with_no_outer_waters_kJ_per_mol": 4.6}, {"hydrogen_bonds_given_to_the_outer_waters": 2, "hydrogen_bonds_taken_from_them": 5, "ωB97M-V_charge_on_them_e": 0.05, "ωB97M-V_chemical_potential_less_that_with_no_outer_waters_kJ_per_mol": -3.6}, {"hydrogen_bonds_given_to_the_outer_waters": 2, "hydrogen_bonds_taken_from_them": 3, "ωB97M-V_charge_on_them_e": 0.13, "ωB97M-V_chemical_potential_less_that_with_no_outer_waters_kJ_per_mol": 4.9}]}, {"species": "[Hf(C₃H₂O₄)(H₂O)₆]²⁺", "spin": "singlet", "coordination_number": 8, "shape": "square antiprismatic", "bonds_to_the_centre": [{"donor": "carboxyl O of C₃H₂O₄", "B3LYP-D4_lengths_Å": [2.076, 2.092], "ωB97M-V_bond_orders": [0.62, 0.6]}, {"donor": "H₂O", "B3LYP-D4_lengths_Å": [2.239, 2.267, 2.268, 2.282, 2.286, 2.303], "ωB97M-V_bond_orders": [0.41, 0.38, 0.38, 0.36, 0.36, 0.34]}], "ωB97M-V_charges_e": {"Hf": 1.82, "C₃H₂O₄": -1.18, "H₂O, on average": 0.23}, "most_positive_proton": {"on": "O", "ωB97M-V_charge_e": 0.451, "B3LYP-D4_bond_length_Å": 0.973}, "ωB97M-V_levels_eV": {"highest filled": -10.309, "lowest empty": 0.32}, "ωB97M-V_dipole_D": 28.84, "ωB97M-V_SMD_solvation_energy_kJ_per_mol": -1144.8, "B3LYP-D4_zero_point_energy_kJ_per_mol": 536.0, "symmetry_number": 1, "searched": {"relaxations by the learned potential": 440, "constitutions ranked by DFT": 64, "forms that DFT began to relax": 12}, "other_forms": [{"form": "[Hf(C₃H₃O₄)(OH)(H₂O)₅]²⁺", "spin": "singlet", "shape": "dodecahedral", "donors": {"carboxyl O of C₃H₃O₄": 2, "H₂O": 5, "OH": 1}, "the_ligands'_movable_protons_are_on": {"carboxyl O": 1}, "free_energy_above_it_with_no_outer_waters_kJ_per_mol": {"ωB97M-V": 9.5, "PBE0-D3(BJ)": 10.5, "r²SCAN-D4": 7.8, "LC-ωPBE-D3(BJ)": 11.8}}, {"form": "[Hf(C₃H₃O₄)(OH)(H₂O)₄]²⁺", "spin": "singlet", "shape": "pentagonal bipyramidal", "donors": {"carboxyl O of C₃H₃O₄": 2, "H₂O": 4, "OH": 1}, "the_ligands'_movable_protons_are_on": {"carboxyl O": 1}, "free_energy_above_it_with_no_outer_waters_kJ_per_mol": {"ωB97M-V": 8.5, "PBE0-D3(BJ)": 2.9, "r²SCAN-D4": 8.4, "LC-ωPBE-D3(BJ)": 3.9}}], "B3LYP-D4_harmonic_wavenumbers_cm⁻¹": "9 37 69 72 91 96 112 139 140 150 166 171 178 192 200 208 226 232 236 246 258 262 277 288 298 312 321 333 337 354 378 378 383 408 422 431 443 452 545 616 630 634 646 650 671 692 720 796 965 970 988 1171 1290 1308 1372 1384 1545 1569 1573 1594 1605 1614 1658 1688 3045 3162 3725 3727 3729 3729 3732 3734 3800 3802 3804 3806 3809 3811", "B3LYP-D4_atoms_Å": "Hf 0.000 0.000 0.000; O -1.846 0.974 0.137; C -2.420 2.025 -0.376; O -3.623 2.241 -0.245; C -1.531 3.016 -1.108; C -0.435 2.436 -1.984; O 0.158 1.351 -1.569; O -0.105 2.998 -3.026; H -2.145 3.712 -1.691; H -1.016 3.602 -0.325; O -0.856 -0.534 2.047; O 0.503 1.795 1.291; O 2.241 0.331 0.109; O -1.519 -1.534 -0.592; O 0.759 -1.150 -1.824; O 1.006 -1.936 0.736; H -1.442 0.128 2.452; H -0.263 -0.852 2.749; H -0.244 2.245 1.718; H 1.198 1.711 1.967; H 2.825 -0.313 -0.329; H 2.579 1.211 -0.129; H -1.256 -2.426 -0.876; H -2.320 -1.625 -0.049; H 1.126 -0.596 -2.533; H 1.381 -1.883 -1.677; H 1.729 -1.885 1.384; H 0.426 -2.660 1.028", "forms_compared_with_outer_waters": {"about": "Each is from its own search, and as DFT left it. Their free energies are by ωB97M-V and the learned potential's vibrations, and are unsure by about 10 kJ/mol. ", "forms": [{"form": "[Hf(C₃H₂O₄)(H₂O)₆]²⁺", "spin": "singlet", "shape": "square antiprismatic", "donors": {"carboxyl O of C₃H₂O₄": 2, "H₂O": 6}, "free_energy_kJ_per_mol": 0}, {"form": "[Hf(C₃H₃O₄)(OH)(H₂O)₅]²⁺", "spin": "singlet", "shape": "dodecahedral", "donors": {"carboxyl O of C₃H₃O₄": 2, "H₂O": 5, "OH": 1}, "the_ligands'_movable_protons_are_on": {"carboxyl O": 1}, "free_energy_kJ_per_mol": 26}]}, "its_clusters_with_outer_waters": [{"hydrogen_bonds_given_to_the_outer_waters": 11, "hydrogen_bonds_taken_from_them": 3, "ωB97M-V_charge_on_them_e": 0.73, "B3LYP-D4_bonds_to_the_centre_Å": {"carboxyl O of C₃H₂O₄": [2.125, 2.147], "H₂O": [2.217, 2.225, 2.226, 2.238, 2.273, 2.306]}, "ωB97M-V_chemical_potential_less_that_with_no_outer_waters_kJ_per_mol": -84.1}], "the_first_cluster's_B3LYP-D4_atoms_Å": "Hf 0.000 0.000 0.000; O -1.810 0.982 -0.526; C -2.194 2.101 -1.024; O -3.381 2.462 -0.975; C -1.151 3.016 -1.634; C 0.112 2.368 -2.173; O 0.574 1.318 -1.594; O 0.688 2.899 -3.139; H -1.608 3.652 -2.401; H -0.825 3.684 -0.816; O -1.457 -0.338 1.755; O 0.147 1.847 1.233; O 2.169 0.466 0.497; O -1.401 -1.554 -0.735; O 1.086 -1.236 -1.498; O 0.749 -1.646 1.318; H -2.282 0.186 1.738; H -1.062 -0.271 2.654; H -0.703 2.261 1.558; H 0.763 1.867 2.020; H 2.944 -0.068 0.162; H 2.412 1.394 0.358; H -1.176 -2.520 -0.782; H -2.357 -1.499 -0.446; H 1.849 -0.884 -2.030; H 1.253 -2.208 -1.397; H 1.639 -2.067 1.175; H 0.122 -2.391 1.567; O -0.871 -3.641 1.935; H -0.962 -4.030 1.034; H -0.431 -4.322 2.467; O -3.989 1.060 1.349; H -4.847 1.236 1.764; H -3.983 1.554 0.492; O -0.882 -4.192 -0.732; H -1.371 -4.790 -1.317; H 0.071 -4.250 -0.988; O 3.253 -0.518 -2.902; H 3.246 0.412 -3.268; H 3.436 -1.106 -3.651; O 3.093 -2.893 0.890; H 3.689 -2.230 0.465; H 3.587 -3.291 1.622; O -3.969 -1.434 -0.001; H -4.057 -0.613 0.533; H -4.183 -2.156 0.610; O -2.067 2.994 2.181; H -2.803 2.360 2.043; H -1.993 3.094 3.142; O 3.139 1.977 -3.842; H 3.781 2.572 -3.425; H 2.248 2.320 -3.566; O 1.565 1.898 3.482; H 1.198 1.043 3.807; H 2.518 1.748 3.389; O 1.736 -3.861 -1.229; H 2.328 -3.720 -0.451; H 2.286 -4.234 -1.934; O 4.277 -0.863 -0.445; H 4.075 -0.767 -1.411; H 5.134 -0.439 -0.290; O 0.253 -0.464 3.905; H 0.704 -1.048 3.265; H 0.144 -0.988 4.714"}], "run_times": ["a search by a learned potential (OrbMol-v2, with a cheap continuum), with single points by B3LYP-D4 in C-PCM water in PySCF, 3 runs (3 to 23 atoms): 18 to 233 s each on 8 vCPUs (AMD EPYC).", "relaxation of the likeliest forms by B3LYP-D4 in C-PCM water, in PySCF (23 atoms): 755 s on 8 vCPUs (AMD EPYC).", "a search by a learned potential (OrbMol-v2, with a cheap continuum), with single points and forces by B3LYP-D4 in C-PCM water in PySCF, 2 runs (11 to 26 atoms): 156 to 287 s each on 8 vCPUs (AMD EPYC).", "relaxation of the likeliest forms by B3LYP-D4 in C-PCM water, in PySCF, 3 runs (3 to 11 atoms): 17 to 144 s each on 4 vCPUs (AMD EPYC).", "vibrations by B3LYP-D4 in C-PCM water, in PySCF, 3 runs (3 to 11 atoms): 5 to 209 s each on 4 vCPUs (AMD EPYC).", "def2-TZVPD single points in PySCF, in four functionals in SMD water, and in ωB97M-V also in C-PCM and a vacuum, 13 runs (3 to 25 atoms): 11 to 1,367 s each on 4 vCPUs (AMD EPYC, Intel Xeon).", "vibrations by B3LYP-D4 in C-PCM water, in PySCF, 6 runs (17 to 28 atoms): 295 to 1,697 s each on 16 vCPUs (AMD EPYC, Intel Xeon).", "a search of outer waters by a learned potential (OrbMol-v2, with a cheap continuum), 12 runs (47 to 64 atoms): 768 to 1,590 s each on 32 vCPUs (AMD EPYC, Intel Xeon).", "relaxation with outer waters by B3LYP-D4 in C-PCM water, in PySCF, 14 runs (47 to 59 atoms): 398 to 1,274 s each on 16 vCPUs (AMD EPYC, Intel Xeon).", "a search of outer waters by a learned potential (OrbMol-v2, with a cheap continuum), with a closed-shell stand-in for the centre, 6 runs (56 to 64 atoms): 1,150 to 2,692 s each on 32 vCPUs (AMD EPYC, Intel Xeon).", "def2-TZVPD single points in PySCF, in three functionals in SMD water, 8 runs (47 to 56 atoms): 655 to 1,495 s each on 16 vCPUs (AMD EPYC, Intel Xeon).", "def2-TZVPD single points in PySCF, in three functionals in SMD water, 4 runs (59 to 64 atoms): 909 to 1,542 s each on 32 vCPUs (AMD EPYC, Intel Xeon).", "vibrations with outer waters by B3LYP-D4 in C-PCM water, in PySCF, 13 runs (47 to 64 atoms): 1,729 to 3,823 s each on 32 vCPUs (AMD EPYC, Intel Xeon).", "a search by a learned potential (OrbMol-v2, with a cheap continuum), with single points and forces by B3LYP-D4 in C-PCM water in PySCF, 2 runs (31 to 34 atoms): 759 to 952 s each on 16 vCPUs (AMD EPYC, Intel Xeon).", "relaxation of the likeliest forms by B3LYP-D4 in C-PCM water, in PySCF, 2 runs (28 to 31 atoms): 539 to 1,202 s each on 16 vCPUs (AMD EPYC).", "def2-TZVPD single points in PySCF, in four functionals in SMD water, and in ωB97M-V also in C-PCM and a vacuum, 4 runs (28 atoms): 861 to 1,248 s each on 8 vCPUs (AMD EPYC, Intel Xeon).", "relaxation with outer waters by B3LYP-D4 in C-PCM water, in PySCF, 4 runs (64 atoms): 878 to 1,698 s each on 32 vCPUs (AMD EPYC, Intel Xeon)."]}